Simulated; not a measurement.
{"formula": "CrNi5Zn4", "space_group": "P4/mmm", "property": "magnetic moments under pressure", "method": {"name": "r²SCAN, from cells of slightly less and more volume with the shape and atoms relaxed, at 0 K", "program": "dft", "known_error": "In our tests of r²SCAN on three strongly magnetic metals, the net moment's fall with pressure was within 12% of the measured one in two of them, but three times too small in YFe₂, and in 29 crystals whose d ln m/d ln V was 1 or more, another meta-GGA found no magnetic order in half, and typically differed by a factor of two in the rest."}, "notes": ["The remaining notes are on the crystal's structure and ground state.", "r²SCAN puts the magnetic metals Cr, Fe and Co too low in energy beside many of their compounds, so one that has been made can seem unstable, most of all where that element is among its competing phases.", "r²SCAN can give a metal moments that are too large, or that the real one lacks, and can choose the wrong order."], "caution": "Some of these results are doubtful; see the notes after them.", "structure": {"cell": {"a": 2.643, "c": 16.618}, "sites": [["Cr", "1a", 0, 0, 0], ["Ni", "1d", 0.5, 0.5, 0.5], ["Ni", "2h", 0.5, 0.5, 0.1039], ["Ni", "2h", 0.5, 0.5, 0.302], ["Zn", "2g", 0, 0, 0.2034], ["Zn", "2g", 0, 0, 0.4011]], "relaxed_in": "r²SCAN", "starting_structure": "a calculated one from the Alexandria database"}, "values": {"log_moment_slope_with_log_volume": null, "hydrostatic_bulk_modulus_GPa": 166}, "ground_state": {"method": "r²SCAN", "program": "dft", "energy_above_hull_meV_per_atom": 10, "magnetic_order": "antiferromagnetic"}, "notes_on_the_results": {"notes": ["With 2% less and more volume (steps of 0.02 in ln V), and the shape and atoms relaxed, in the same magnetic order, the pressure changes by +3.49 and −3.15 GPa, which is a bulk modulus of 166 GPa. Each 1% of volume changes a by 0.38% and c by 0.25%.", "The integral of the spin density's size, which is 0.34 μB per atom, changes by −2.75% when squeezed and by +4.78% when stretched. Those make no single slope, as where the spin state changes. The squeezed side alone gives a d ln m/d ln V of 1.37 and the stretched side 2.39, and neither counts as a result."]}, "run_times": {"this_property": ["r²SCAN relaxation in a fixed cell, 7 runs (20 atoms, 507 k-points, spin-polarised, 3 steps): 52 s to 3.5 min each on 16 vCPUs (Intel Xeon), summing to 16 min."]}}